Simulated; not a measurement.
{"material": "amorphous Si₆₄Al₃₆ oxide", "family": "silicate glasses and oxynitrides", "design": {"base": "Si", "second": "Al", "second_percent": 36, "third": null, "third_percent": 0, "fourth": null, "fourth_percent": 0, "nitrogen": 0}, "nominal_atomic_percent": {"Al": 12.77, "O": 64.54, "Si": 22.7}, "method": "One cell of this glass, which learned potentials quenched from the melt and DFT then relaxed. One cell's values scatter about the glass's. Springs kept the hot anions from pairing. So fast a quench leaves more disorder than a real glass has, and the composition may really crystallise or unmix. VASP then calculated the cells in r²SCAN+rVV10 at one k-point, without spin. A learned potential proposes how the ions follow a strain or a field, and directions in which it slides are pinned. That can leave one cell's modulus a fifth too high. The moduli are Voigt's averages, an upper bound. Neighbours are counted within 1.32 times the cation's usual distance to its three nearest anions, and their means are over the cations. The mean bond length averages each kind of bond's median. The formation energy is from the elements' crystals and molecules, with no correction. The electrons' responses are plain r²SCAN's. The spectrum is of independent electrons on a finer mesh, with the empty bands raised by HSE06's shift. Tauc's line is fitted where α is 30,000 to 200,000 per cm, and no gap is given where it ends well below the cells' lowest transitions. The index is at 633 nm, from ε∞ in a finite field, with that spectrum's dispersion.", "check_against_measurements": {"summary": "Against measurements on dense films and bulk glasses of oxides and oxynitrides, this method's mean error, and its root-mean-square error in a change, were: density 1% low and 5% (45 cases); Young's modulus 18% low and 21% (29 cases); index 1% high and 3% (34 cases); dielectric constant κ 3% low and 37% (76 cases); Tauc gap 13% low and 23% (31 cases, and 1 with no value). Over amorphous materials of all sorts, they were 1% high and 2% for 50 bond lengths, and 1% high and 13% for 53 coordination numbers. No formation energy or thermal conductivity was compared.", "properties": {"density": {"bar": "met", "least_change_taken_as_resolved": "12%"}, "Young's modulus": {"bar": "missed, with an error in a change of 21% (23% among films), against a bar of 11% and 64% for predicting no change", "least_change_taken_as_resolved": "26%"}, "refractive index": {"bar": "missed, with an error in a change of 4.1% among films, against a bar of 3.5% and 19% for predicting no change", "least_change_taken_as_resolved": "7%"}, "dielectric constant κ": {"bar": "missed, with an error in a change of 37% (45% among films), against a bar of 15% and 90% for predicting no change", "least_change_taken_as_resolved": "57%"}, "Tauc gap": {"bar": "missed, with an error in a change of 23%, against a bar of 9% and 39% for predicting no change", "least_change_taken_as_resolved": "26%"}, "mean bond length": {"bar": "missed, with an error in a change of 2.7% among films, against a bar of 2% and 22% for predicting no change", "least_change_taken_as_resolved": "4%"}, "mean coordination number": {"bar": "missed, with an error in a change of 13% (15% among films), against a bar of 10% and 69% for predicting no change", "least_change_taken_as_resolved": "17%"}}}, "atoms_in_the_cell": {"Al": 14, "O": 67, "Si": 23}, "density_g_per_cm3": 2.372, "youngs_modulus_gpa": 79.777, "mean_coordination": 4.108, "mean_bond_length_angstrom": 1.667, "formation_energy_ev_per_atom": -3.013, "static_dielectric_constant": 5.009, "refractive_index": 1.506, "tauc_gap_ev": 6.58, "bulk_modulus_gpa": 51.712, "shear_modulus_gpa": 32.094, "electronic_dielectric_constant": 2.242, "hse06_gap_between_levels_at_gamma_ev": 6.122, "failures": [], "structure_from_the_learned_potential": {"cubic_cell_side_angstrom": 11.382, "positions_angstrom": {"Al": [[0.721, 4.808, 4.762], [0.332, 7.459, 5.324], [11.32, 9.863, 11.072], [7.042, 3.539, 6.917], [8.936, 7.986, 11.069], [8.902, 8.996, 4.761], [5.743, 7.921, 9.417], [9.873, 10.172, 7.442], [2.139, 6.709, 7.325], [0.874, 1.845, 6.079], [9.748, 1.849, 2.173], [0.184, 4.735, 7.402], [7.173, 3.234, 10.207], [5.815, 9.274, 6.164]], "O": [[6.089, 3.607, 3.249], [1.871, 4.021, 3.769], [3.958, 3.576, 5.311], [1.999, 8.885, 10.82], [2.185, 1.672, 4.987], [7.938, 5.4, 3.614], [6.359, 10.856, 6.122], [1.758, 6.179, 11.01], [2.191, 10.705, 6.174], [0.899, 0.945, 7.789], [8.636, 9.681, 3.237], [1.579, 7.861, 1.684], [10.737, 10.255, 1.283], [1.356, 3.639, 10.647], [0.782, 3.565, 6.311], [8.117, 1.051, 4.917], [4.215, 9.019, 5.656], [2.565, 10.403, 8.732], [9.111, 3.046, 3.201], [1.207, 6.708, 3.963], [9.01, 6.652, 0.829], [10.133, 7.918, 5.147], [6.401, 1.99, 6.698], [10.41, 4.876, 4.507], [8.497, 0.54, 1.444], [8.182, 3.902, 5.68], [2.733, 7.706, 8.607], [5.836, 8.558, 1.64], [5.543, 3.536, 9.83], [9.718, 0.297, 8.304], [10.854, 2.301, 0.914], [4.525, 9.046, 9.887], [6.248, 8.387, 7.734], [7.413, 1.607, 10.695], [5.598, 5.581, 4.919], [5.669, 1.159, 4.228], [7.395, 8.393, 5.603], [10.367, 8.625, 10.401], [8.4, 9.386, 0.86], [3.434, 4.766, 9.378], [0.661, 6.017, 6.285], [7.882, 4.228, 0.054], [10.057, 0.38, 3.229], [5.743, 6.028, 2.273], [0.174, 9.787, 7.633], [7.756, 3.96, 8.559], [5.414, 4.491, 7.336], [10.773, 2.381, 9.622], [10.021, 4.83, 7.959], [6.314, 10.791, 0.322], [3.79, 2.381, 2.951], [6.021, 1.608, 1.626], [2.1, 9.19, 3.954], [10.438, 4.612, 11.108], [0.258, 11.296, 10.152], [7.051, 8.331, 10.6], [9.532, 10.445, 5.667], [10.711, 1.37, 5.555], [3.429, 5.928, 6.491], [1.754, 8.154, 6.201], [3.908, 7.205, 0.568], [1.255, 5.459, 8.568], [5.607, 6.22, 9.34], [3.759, 7.427, 3.113], [7.916, 6.337, 7.359], [8.721, 6.162, 9.84], [8.87, 8.807, 7.81]], "Si": [[9.612, 0.51, 4.834], [9.309, 10.457, 1.998], [2.169, 7.75, 3.178], [7.026, 0.836, 0.638], [6.354, 5.163, 3.512], [2.667, 9.321, 5.481], [2.323, 7.495, 0.312], [1.964, 4.972, 9.963], [2.909, 2.883, 4.232], [1.45, 10.73, 7.617], [4.998, 4.779, 9.03], [2.992, 9.026, 9.448], [8.644, 5.36, 8.43], [4.519, 4.928, 5.951], [5.395, 2.177, 3.007], [7.747, 7.915, 7.161], [10.996, 0.887, 9.055], [4.842, 7.295, 1.908], [9.007, 5.34, 11.313], [8.946, 4.26, 4.276], [6.617, 0.929, 5.527], [6.784, 9.286, 0.557], [11.196, 3.183, 11.005]]}}, "structure_relaxed_by_dft": {"cubic_cell_side_angstrom": 11.364, "positions_angstrom": {"Al": [[0.735, 4.827, 4.75], [0.324, 7.454, 5.335], [11.355, 9.816, 11.047], [7.035, 3.53, 6.913], [8.932, 7.977, 11.026], [8.88, 8.977, 4.746], [5.732, 7.915, 9.4], [9.844, 10.149, 7.436], [2.13, 6.699, 7.325], [0.879, 1.843, 6.064], [9.727, 1.836, 2.177], [0.186, 4.723, 7.389], [7.167, 3.233, 10.197], [5.799, 9.25, 6.149]], "O": [[6.097, 3.603, 3.267], [1.89, 4.042, 3.759], [3.965, 3.565, 5.306], [1.964, 8.877, 10.804], [2.18, 1.673, 4.958], [7.935, 5.41, 3.611], [6.348, 10.828, 6.112], [1.735, 6.163, 10.995], [2.173, 10.7, 6.16], [0.883, 0.952, 7.78], [8.623, 9.663, 3.221], [1.554, 7.84, 1.686], [10.747, 10.214, 1.276], [1.358, 3.62, 10.631], [0.796, 3.563, 6.295], [8.102, 1.046, 4.906], [4.2, 9.007, 5.636], [2.559, 10.392, 8.714], [9.08, 3.04, 3.191], [1.201, 6.692, 3.975], [9.001, 6.663, 0.831], [10.103, 7.898, 5.155], [6.383, 1.986, 6.689], [10.404, 4.855, 4.498], [8.5, 0.537, 1.438], [8.162, 3.9, 5.671], [2.73, 7.693, 8.606], [5.831, 8.538, 1.632], [5.535, 3.522, 9.821], [9.682, 0.287, 8.306], [10.838, 2.298, 0.929], [4.517, 9.041, 9.886], [6.222, 8.361, 7.711], [7.428, 1.603, 10.662], [5.589, 5.592, 4.913], [5.659, 1.149, 4.212], [7.371, 8.373, 5.579], [10.368, 8.609, 10.364], [8.398, 9.375, 0.845], [3.433, 4.759, 9.367], [0.656, 6.013, 6.284], [7.864, 4.231, 0.062], [10.049, 0.375, 3.227], [5.723, 6.007, 2.262], [0.164, 9.773, 7.619], [7.739, 3.957, 8.553], [5.412, 4.487, 7.328], [10.742, 2.373, 9.618], [10.009, 4.813, 7.954], [6.31, 10.778, 0.329], [3.799, 2.394, 2.929], [6.044, 1.628, 1.616], [2.069, 9.179, 3.948], [10.421, 4.607, 11.091], [0.266, 11.266, 10.132], [7.05, 8.321, 10.569], [9.509, 10.42, 5.66], [10.695, 1.366, 5.554], [3.416, 5.918, 6.484], [1.747, 8.147, 6.204], [3.886, 7.199, 0.56], [1.258, 5.443, 8.553], [5.607, 6.211, 9.336], [3.744, 7.423, 3.104], [7.901, 6.316, 7.337], [8.709, 6.164, 9.827], [8.839, 8.788, 7.798]], "Si": [[9.598, 0.504, 4.831], [9.313, 10.426, 1.979], [2.153, 7.737, 3.177], [7.034, 0.838, 0.627], [6.348, 5.165, 3.51], [2.651, 9.315, 5.472], [2.298, 7.48, 0.313], [1.961, 4.958, 9.949], [2.916, 2.888, 4.216], [1.439, 10.721, 7.607], [4.996, 4.771, 9.018], [2.983, 9.02, 9.44], [8.633, 5.352, 8.419], [4.515, 4.926, 5.944], [5.403, 2.179, 2.997], [7.724, 7.892, 7.137], [10.967, 0.878, 9.05], [4.826, 7.28, 1.897], [8.995, 5.343, 11.306], [8.933, 4.256, 4.269], [6.602, 0.922, 5.518], [6.781, 9.269, 0.551], [11.177, 3.176, 10.997]]}}, "run_times": ["melt and quench on the learned potential PET-MAD-S 1.6 (with VASP's single points, to correct its pressure), 4 runs (96 to 104 atoms): 6,552 to 7,646 s each on 4 vCPUs (AMD EPYC).", "r²SCAN+rVV10 relaxation in VASP, 6 runs (96 to 104 atoms): 175 to 389 s each on 16 vCPUs (AMD EPYC, Intel Xeon).", "r²SCAN response to a field in VASP, 4 runs (96 to 104 atoms): 804 to 1,397 s each on 16 vCPUs (AMD EPYC, Intel Xeon).", "r²SCAN response to a field in VASP (again, by damped steps, as the Born charges had missed their sum rule), 3 runs (96 to 104 atoms): 1,145 to 2,626 s each on 16 vCPUs (AMD EPYC).", "r²SCAN+rVV10 force constants in VASP, 4 runs (96 to 104 atoms): 423 to 732 s each on 16 vCPUs (AMD EPYC, Intel Xeon).", "r²SCAN+rVV10 elastic constants in VASP, 6 runs (96 to 104 atoms): 600 to 1,135 s each on 16 vCPUs (AMD EPYC, Intel Xeon).", "HSE06 levels in VASP, 4 runs (96 to 104 atoms): 95 to 136 s each on 16 vCPUs (AMD EPYC).", "r²SCAN optical spectrum in VASP, 4 runs (96 to 104 atoms): 308 to 836 s each on 16 vCPUs (AMD EPYC).", "melt and quench on the learned potential PET-MAD-S 1.6, 2 runs (99 atoms): 3,842 to 4,016 s each on 4 vCPUs (AMD EPYC, Intel Xeon)."]}